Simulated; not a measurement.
{"material": "amorphous La₀.₇Zn₀.₃O₁.₃₅ on 4H-SiC", "family": "amorphous insulators on GaN and silicon carbide", "design": {"channel": "4H-SiC", "host": "La", "guest": "Zn", "share": 0.3, "nitrogen": 0}, "what": "one periodic stack of amorphous La₀.₇Zn₀.₃O₁.₃₅ and 4H-SiC(0001), with two interfaces", "formula": "La28Zn12C120H24O66Si120", "method": "Quenched from the melt with the learned potential PET-MAD, and partly relaxed in r²SCAN with the channel's inner planes held. The barriers use this stack's line-up, HSE06 edges for the channel, and dielectric-dependent PBE0 edges for the vibrating glass. The channel is two mirrored halves, whose backs are capped with hydrogen and face each other across a gap.", "check_against_measurements": {"summary": "Barriers for holes were compared with 18 photoemission values from three groups, mostly of simple oxides on GaN. A change of insulator within one group's values was 0.63 eV off, against 1.03 eV for predicting no change, but among the metal oxides alone it was hardly better than predicting no change. Barriers for electrons failed the same check (1.6 eV off, no better than no change), and oxynitrides, the interface's own dipole and the other properties are unchecked.", "properties": {"barrier for holes": {"bar": "missed, with an error in a change of 0.63 eV, where 0.5 was allowed and predicting no change gives 1.03", "least_change_taken_as_resolved": "0.65 eV"}}, "failed": {"barrier for electrons": "an error in a change of 1.63 eV, against a bar of 0.50 and 1.60 for predicting no change"}}, "known_limit": "Against 12 measured cases on GaN and SiC, ten of this method's conduction edges were within about 0.8 eV, as often high as low. MgO's was about 3 eV too low, and that of an oxide of Al and Ti 1.5 eV too high. So a change in the barrier for electrons between insulators was no better than predicting none.", "caveats": ["By our own rule, a cell is partly crystallised if its cations' strongest Bragg peak is over half a perfect crystal's. Glassy ones have 0.15 to 0.4 of it, and some lie between.", "The hybrid's gaps of these glasses can miss those of real films by about 2 eV either way. Silica's is 9.9 eV against a measured 8.9 (Afanas'ev and Stesmans, 2000), and MgO's barriers on GaN are 2.3 eV for holes and 0.1 for electrons, against a measured 1.2 and 2.8 (Supardan and colleagues, 2019)."], "quench_ps": 13.8, "partly_crystallised": false, "strongest_bragg_peak_of_the_cations": 0.37, "barriers_ev": {"electrons": -0.406, "holes": 2.109}, "r2scan_gap_at_one_k_point_ev": 1.825, "largest_force_left_ev_angstrom": 0.081, "structure_from_learned_potential": {"lattice_angstrom": [[9.228, 5.328, 0.0], [-9.228, 5.328, 0.0], [0.0, 0.0, 46.09]], "sites_fractional": [["Si", 0.0025, 0.5008, 0.5946], ["Si", 0.1646, 0.8345, 0.5958], ["Si", 0.9976, 0.9982, 0.5933], ["Si", 0.1672, 0.3315, 0.5954], ["Si", 0.334, 0.6707, 0.5952], ["Si", 0.3352, 0.1683, 0.5969], ["Si", 0.4998, 0.5023, 0.5938], ["Si", 0.6678, 0.8362, 0.5935], ["Si", 0.5097, 0.0082, 0.5948], ["Si", 0.6682, 0.3388, 0.5961], ["Si", 0.83, 0.6677, 0.5942], ["Si", 0.838, 0.1692, 0.5937], ["C", 0.1678, 0.6699, 0.5816], ["C", 0.3354, 0.0015, 0.5828], ["C", 0.1682, 0.1656, 0.5816], ["C", 0.3322, 0.5021, 0.5815], ["C", 0.5008, 0.8363, 0.5812], ["C", 0.4999, 0.3342, 0.5819], ["C", 0.6653, 0.6686, 0.5803], ["C", 0.8332, 0.001, 0.58], ["C", 0.6722, 0.1741, 0.581], ["C", 0.8347, 0.5019, 0.5815], ["C", 0.9997, 0.833, 0.5808], ["C", 0.0033, 0.3351, 0.5808], ["Si", 0.1669, 0.6674, 0.5403], ["Si", 0.3334, 0.0003, 0.5408], ["Si", 0.1674, 0.1667, 0.5403], ["Si", 0.3328, 0.5004, 0.5402], ["Si", 0.4998, 0.8336, 0.54], ["Si", 0.4997, 0.333, 0.5404], ["Si", 0.6663, 0.6669, 0.5396], ["Si", 0.8331, 0.0001, 0.5394], ["Si", 0.6676, 0.1684, 0.5401], ["Si", 0.8333, 0.4998, 0.5403], ["Si", 0.0002, 0.833, 0.5399], ["Si", 0.0006, 0.3337, 0.54], ["C", 0.1667, 0.5, 0.5264], ["C", 0.3333, 0.8333, 0.5264], ["C", 0.1667, 1.0, 0.5264], ["C", 0.3333, 0.3333, 0.5264], ["C", 0.5, 0.6667, 0.5264], ["C", 0.5, 0.1667, 0.5264], ["C", 0.6667, 0.5, 0.5264], ["C", 0.8333, 0.8333, 0.5264], ["C", 0.6667, 1.0, 0.5264], ["C", 0.8333, 0.3333, 0.5264], ["C", 0.0, 0.6667, 0.5264], ["C", 0.0, 0.1667, 0.5264], ["Si", 0.1667, 0.5, 0.4853], ["Si", 0.3333, 0.8333, 0.4853], ["Si", 0.1667, 1.0, 0.4853], ["Si", 0.3333, 0.3333, 0.4853], ["Si", 0.5, 0.6667, 0.4853], ["Si", 0.5, 0.1667, 0.4853], ["Si", 0.6667, 0.5, 0.4853], ["Si", 0.8333, 0.8333, 0.4853], ["Si", 0.6667, 1.0, 0.4853], ["Si", 0.8333, 0.3333, 0.4853], ["Si", 0.0, 0.6667, 0.4853], ["Si", 0.0, 0.1667, 0.4853], ["C", 0.1667, 0.6667, 0.4716], ["C", 0.3333, 0.0, 0.4716], ["C", 0.1667, 0.1667, 0.4716], ["C", 0.3333, 0.5, 0.4716], ["C", 0.5, 0.8333, 0.4716], ["C", 0.5, 0.3333, 0.4716], ["C", 0.6667, 0.6667, 0.4716], ["C", 0.8333, 0.0, 0.4716], ["C", 0.6667, 0.1667, 0.4716], ["C", 0.8333, 0.5, 0.4716], ["C", 0.0, 0.8333, 0.4716], ["C", 0.0, 0.3333, 0.4716], ["Si", 0.1667, 0.6667, 0.4307], ["Si", 0.3333, 0.0, 0.4307], ["Si", 0.1667, 0.1667, 0.4307], ["Si", 0.3333, 0.5, 0.4307], ["Si", 0.5, 0.8333, 0.4307], ["Si", 0.5, 0.3333, 0.4307], ["Si", 0.6667, 0.6667, 0.4307], ["Si", 0.8333, 0.0, 0.4307], ["Si", 0.6667, 0.1667, 0.4307], ["Si", 0.8333, 0.5, 0.4307], ["Si", 0.0, 0.8333, 0.4307], ["Si", 0.0, 0.3333, 0.4307], ["C", 1.0, 0.5, 0.4172], ["C", 0.1667, 0.8333, 0.4172], ["C", 0.0, 0.0, 0.4172], ["C", 0.1667, 0.3333, 0.4172], ["C", 0.3333, 0.6667, 0.4172], ["C", 0.3333, 0.1667, 0.4172], ["C", 0.5, 0.5, 0.4172], ["C", 0.6667, 0.8333, 0.4172], ["C", 0.5, 1.0, 0.4172], ["C", 0.6667, 0.3333, 0.4172], ["C", 0.8333, 0.6667, 0.4172], ["C", 0.8333, 0.1667, 0.4172], ["Si", 1.0, 0.5, 0.3761], ["Si", 0.1667, 0.8333, 0.3761], ["Si", 0.0, 0.0, 0.3761], ["Si", 0.1667, 0.3333, 0.3761], ["Si", 0.3333, 0.6667, 0.3761], ["Si", 0.3333, 0.1667, 0.3761], ["Si", 0.5, 0.5, 0.3761], ["Si", 0.6667, 0.8333, 0.3761], ["Si", 0.5, 1.0, 0.3761], ["Si", 0.6667, 0.3333, 0.3761], ["Si", 0.8333, 0.6667, 0.3761], ["Si", 0.8333, 0.1667, 0.3761], ["C", 0.1667, 0.6667, 0.3624], ["C", 0.3333, 0.0, 0.3624], ["C", 0.1667, 0.1667, 0.3624], ["C", 0.3333, 0.5, 0.3624], ["C", 0.5, 0.8333, 0.3624], ["C", 0.5, 0.3333, 0.3624], ["C", 0.6667, 0.6667, 0.3624], ["C", 0.8333, 0.0, 0.3624], ["C", 0.6667, 0.1667, 0.3624], ["C", 0.8333, 0.5, 0.3624], ["C", 0.0, 0.8333, 0.3624], ["C", 0.0, 0.3333, 0.3624], ["H", 0.1667, 0.6667, 0.3392], ["H", 0.3333, 0.0, 0.3392], ["H", 0.1667, 0.1667, 0.3392], ["H", 0.3333, 0.5, 0.3392], ["H", 0.5, 0.8333, 0.3392], ["H", 0.5, 0.3333, 0.3392], ["H", 0.6667, 0.6667, 0.3392], ["H", 0.8333, 0.0, 0.3392], ["H", 0.6667, 0.1667, 0.3392], ["H", 0.8333, 0.5, 0.3392], ["H", 0.0, 0.8333, 0.3392], ["H", 0.0, 0.3333, 0.3392], ["Si", 0.001, 0.4998, 0.9984], ["Si", 0.1626, 0.8305, 0.9982], ["Si", 0.0004, 0.0033, 0.0004], ["Si", 0.1645, 0.3343, 0.0005], ["Si", 0.3358, 0.6687, 0.0003], ["Si", 0.3317, 0.1631, 0.0004], ["Si", 0.4963, 0.4968, 0.0017], ["Si", 0.664, 0.8327, 0.0013], ["Si", 0.4994, 0.0064, 0.0003], ["Si", 0.667, 0.3359, 0.9991], ["Si", 0.8306, 0.6716, 0.0015], ["Si", 0.827, 0.1635, 0.9999], ["C", 0.1663, 0.6662, 0.0126], ["C", 0.329, 0.9967, 0.0134], ["C", 0.1669, 0.1683, 0.0136], ["C", 0.3314, 0.5005, 0.0141], ["C", 0.5, 0.8374, 0.0136], ["C", 0.4988, 0.3311, 0.0137], ["C", 0.6619, 0.6656, 0.0146], ["C", 0.8316, 0.9988, 0.0138], ["C", 0.6653, 0.1701, 0.014], ["C", 0.8347, 0.5033, 0.0126], ["C", 0.0002, 0.8358, 0.0136], ["C", 0.9967, 0.3323, 0.013], ["Si", 0.1664, 0.6666, 0.0541], ["Si", 0.3322, 0.9991, 0.0545], ["Si", 0.1668, 0.1669, 0.0547], ["Si", 0.3327, 0.5001, 0.0549], ["Si", 0.5, 0.8343, 0.0547], ["Si", 0.4999, 0.3325, 0.0547], ["Si", 0.6658, 0.6665, 0.0552], ["Si", 0.8331, 0.9999, 0.0548], ["Si", 0.6665, 0.1675, 0.0547], ["Si", 0.8338, 0.5002, 0.0542], ["Si", 0.0006, 0.834, 0.0546], ["Si", 0.9993, 0.3334, 0.0543], ["C", 0.1667, 0.5, 0.0682], ["C", 0.3333, 0.8333, 0.0682], ["C", 0.1667, 1.0, 0.0682], ["C", 0.3333, 0.3333, 0.0682], ["C", 0.5, 0.6667, 0.0682], ["C", 0.5, 0.1667, 0.0682], ["C", 0.6667, 0.5, 0.0682], ["C", 0.8333, 0.8333, 0.0682], ["C", 0.6667, 1.0, 0.0682], ["C", 0.8333, 0.3333, 0.0682], ["C", 0.0, 0.6667, 0.0682], ["C", 0.0, 0.1667, 0.0682], ["Si", 0.1667, 0.5, 0.1093], ["Si", 0.3333, 0.8333, 0.1093], ["Si", 0.1667, 1.0, 0.1093], ["Si", 0.3333, 0.3333, 0.1093], ["Si", 0.5, 0.6667, 0.1093], ["Si", 0.5, 0.1667, 0.1093], ["Si", 0.6667, 0.5, 0.1093], ["Si", 0.8333, 0.8333, 0.1093], ["Si", 0.6667, 1.0, 0.1093], ["Si", 0.8333, 0.3333, 0.1093], ["Si", 0.0, 0.6667, 0.1093], ["Si", 0.0, 0.1667, 0.1093], ["C", 0.1667, 0.6667, 0.1229], ["C", 0.3333, 0.0, 0.1229], ["C", 0.1667, 0.1667, 0.1229], ["C", 0.3333, 0.5, 0.1229], ["C", 0.5, 0.8333, 0.1229], ["C", 0.5, 0.3333, 0.1229], ["C", 0.6667, 0.6667, 0.1229], ["C", 0.8333, 0.0, 0.1229], ["C", 0.6667, 0.1667, 0.1229], ["C", 0.8333, 0.5, 0.1229], ["C", 0.0, 0.8333, 0.1229], ["C", 0.0, 0.3333, 0.1229], ["Si", 0.1667, 0.6667, 0.1639], ["Si", 0.3333, 0.0, 0.1639], ["Si", 0.1667, 0.1667, 0.1639], ["Si", 0.3333, 0.5, 0.1639], ["Si", 0.5, 0.8333, 0.1639], ["Si", 0.5, 0.3333, 0.1639], ["Si", 0.6667, 0.6667, 0.1639], ["Si", 0.8333, 0.0, 0.1639], ["Si", 0.6667, 0.1667, 0.1639], ["Si", 0.8333, 0.5, 0.1639], ["Si", 0.0, 0.8333, 0.1639], ["Si", 0.0, 0.3333, 0.1639], ["C", 1.0, 0.5, 0.1774], ["C", 0.1667, 0.8333, 0.1774], ["C", 0.0, 0.0, 0.1774], ["C", 0.1667, 0.3333, 0.1774], ["C", 0.3333, 0.6667, 0.1774], ["C", 0.3333, 0.1667, 0.1774], ["C", 0.5, 0.5, 0.1774], ["C", 0.6667, 0.8333, 0.1774], ["C", 0.5, 1.0, 0.1774], ["C", 0.6667, 0.3333, 0.1774], ["C", 0.8333, 0.6667, 0.1774], ["C", 0.8333, 0.1667, 0.1774], ["Si", 1.0, 0.5, 0.2185], ["Si", 0.1667, 0.8333, 0.2185], ["Si", 0.0, 0.0, 0.2185], ["Si", 0.1667, 0.3333, 0.2185], ["Si", 0.3333, 0.6667, 0.2185], ["Si", 0.3333, 0.1667, 0.2185], ["Si", 0.5, 0.5, 0.2185], ["Si", 0.6667, 0.8333, 0.2185], ["Si", 0.5, 1.0, 0.2185], ["Si", 0.6667, 0.3333, 0.2185], ["Si", 0.8333, 0.6667, 0.2185], ["Si", 0.8333, 0.1667, 0.2185], ["C", 0.1667, 0.6667, 0.2322], ["C", 0.3333, 0.0, 0.2322], ["C", 0.1667, 0.1667, 0.2322], ["C", 0.3333, 0.5, 0.2322], ["C", 0.5, 0.8333, 0.2322], ["C", 0.5, 0.3333, 0.2322], ["C", 0.6667, 0.6667, 0.2322], ["C", 0.8333, 0.0, 0.2322], ["C", 0.6667, 0.1667, 0.2322], ["C", 0.8333, 0.5, 0.2322], ["C", 0.0, 0.8333, 0.2322], ["C", 0.0, 0.3333, 0.2322], ["H", 0.1667, 0.6667, 0.2554], ["H", 0.3333, 0.0, 0.2554], ["H", 0.1667, 0.1667, 0.2554], ["H", 0.3333, 0.5, 0.2554], ["H", 0.5, 0.8333, 0.2554], ["H", 0.5, 0.3333, 0.2554], ["H", 0.6667, 0.6667, 0.2554], ["H", 0.8333, 0.0, 0.2554], ["H", 0.6667, 0.1667, 0.2554], ["H", 0.8333, 0.5, 0.2554], ["H", 0.0, 0.8333, 0.2554], ["H", 0.0, 0.3333, 0.2554], ["O", 0.0619, 0.013, 0.7475], ["La", 0.9773, 0.4636, 0.8619], ["La", 0.1417, 0.0444, 0.7982], ["O", 0.6706, 0.344, 0.9635], ["La", 0.5148, 0.166, 0.735], ["O", 0.6684, 0.8407, 0.6296], ["O", 0.3756, 0.8992, 0.7555], ["O", 0.6919, 0.1146, 0.8074], ["O", 0.3876, 0.2843, 0.7478], ["Zn", 0.3852, 0.9509, 0.7972], ["O", 0.4613, 0.6002, 0.6859], ["O", 0.0066, 0.4994, 0.9624], ["O", 0.6658, 0.3456, 0.632], ["O", 0.6933, 0.4122, 0.7731], ["Zn", 0.4129, 0.1695, 0.8472], ["La", 0.4257, 0.8677, 0.8673], ["O", 0.1605, 0.71, 0.8761], ["La", 0.9544, 0.6444, 0.6608], ["O", 0.6606, 0.6432, 0.8114], ["O", 0.7492, 0.4183, 0.8359], ["O", 0.9823, 0.9867, 0.6286], ["La", 0.8832, 0.4323, 0.7332], ["O", 0.326, 0.2449, 0.9103], ["La", 0.1587, 0.8547, 0.729], ["Zn", 0.1174, 0.8294, 0.8503], ["O", 0.0108, 0.502, 0.6301], ["O", 0.6587, 0.8258, 0.9647], ["O", 0.426, 0.1474, 0.8041], ["O", 0.6624, 0.9121, 0.8546], ["La", 0.9736, 0.262, 0.9295], ["O", 0.9502, 0.4252, 0.6861], ["Zn", 0.7207, 0.1257, 0.8498], ["O", 0.1546, 0.8319, 0.6321], ["O", 0.004, 0.0106, 0.9646], ["O", 0.8929, 0.0571, 0.69], ["Zn", 0.3213, 0.3209, 0.9477], ["La", 0.1748, 0.2662, 0.7358], ["O", 0.4121, 0.8045, 0.8163], ["O", 0.1531, 0.8269, 0.8076], ["O", 0.9057, 0.7219, 0.8518], ["O", 0.6193, 0.4556, 0.908], ["La", 0.4703, 0.753, 0.7225], ["La", 0.6421, 0.8475, 0.7977], ["O", 0.7853, 0.7712, 0.9085], ["La", 0.7384, 0.229, 0.664], ["O", 0.3385, 0.9565, 0.9112], ["La", 0.4623, 0.4296, 0.7888], ["La", 0.6583, 0.5393, 0.8595], ["O", 0.9078, 0.9907, 0.8107], ["O", 0.2411, 0.3043, 0.6881], ["O", 0.0187, 0.4832, 0.8119], ["Zn", 0.8402, 0.8649, 0.9453], ["La", 0.482, 0.3739, 0.6689], ["O", 0.5005, 0.509, 0.6293], ["La", 0.9425, 0.2394, 0.7953], ["La", 0.5484, 0.6245, 0.926], ["O", 0.1671, 0.3367, 0.9648], ["La", 0.213, 0.6801, 0.9272], ["O", 0.7149, 0.8737, 0.7408], ["La", 0.216, 0.6293, 0.7836], ["La", 0.179, 0.4788, 0.6657], ["O", 0.8433, 0.3612, 0.9053], ["La", 0.5314, 0.1924, 0.9215], ["Zn", 0.7527, 0.0556, 0.7193], ["O", 0.4271, 0.3633, 0.8447], ["O", 0.8189, 0.6667, 0.6292], ["Zn", 0.5251, 0.8801, 0.9469], ["O", 0.9383, 0.2275, 0.8517], ["O", 0.1515, 0.8209, 0.9626], ["O", 0.8467, 0.164, 0.6292], ["O", 0.3552, 0.6783, 0.9648], ["O", 0.8196, 0.6861, 0.9664], ["La", 0.1339, 0.0766, 0.6663], ["O", 0.9776, 0.8248, 0.6952], ["O", 0.1869, 0.0452, 0.8537], ["Zn", 0.5164, 0.6812, 0.6484], ["O", 0.6446, 0.3373, 0.6991], ["O", 0.1924, 0.2827, 0.7949], ["O", 0.3386, 0.6788, 0.6315], ["O", 0.1694, 0.451, 0.8987], ["Zn", 0.8252, 0.9918, 0.6502], ["La", 0.3651, 0.9114, 0.6629], ["O", 0.8143, 0.1499, 0.9651], ["O", 0.3303, 0.1569, 0.9647], ["O", 0.5727, 0.0006, 0.6971], ["O", 0.4883, 0.4875, 0.9662], ["O", 0.0757, 0.4059, 0.7535], ["O", 0.0201, 0.0988, 0.9013], ["O", 0.3372, 0.1684, 0.6331], ["O", 0.3161, 0.055, 0.6966], ["O", 0.7625, 0.194, 0.7464], ["O", 0.5365, 0.0265, 0.6298], ["La", 0.8333, 0.5355, 0.9331], ["O", 0.4304, 0.6234, 0.7679], ["Zn", 0.6493, 0.27, 0.8037], ["La", 0.205, 0.2847, 0.8704], ["La", 0.884, 0.9397, 0.8635], ["O", 0.4621, 0.774, 0.9109], ["O", 0.2386, 0.7203, 0.697], ["O", 0.5026, 0.0209, 0.9648], ["Zn", 0.8887, 0.9046, 0.7205], ["La", 0.879, 0.6226, 0.8], ["La", 0.16, 0.0012, 0.9257], ["O", 0.0201, 0.6525, 0.7579], ["O", 0.1681, 0.3231, 0.6307], ["O", 0.5499, 0.1273, 0.868]]}, "structure_after_r2scan": {"lattice_angstrom": [[9.228, 5.328, 0.0], [-9.228, 5.328, 0.0], [0.0, 0.0, 46.09]], "sites_fractional": [["Si", 0.0038, 0.5005, 0.5945], ["Si", 0.1631, 0.8331, 0.596], ["Si", 0.9983, 0.9996, 0.5926], ["Si", 0.1684, 0.332, 0.5943], ["Si", 0.3331, 0.6666, 0.5947], ["Si", 0.3326, 0.1664, 0.5963], ["Si", 0.5004, 0.5002, 0.5932], ["Si", 0.6663, 0.8348, 0.5937], ["Si", 0.5046, 0.0054, 0.5947], ["Si", 0.6691, 0.3384, 0.5961], ["Si", 0.8308, 0.6699, 0.5937], ["Si", 0.837, 0.1677, 0.5942], ["C", 0.168, 0.6691, 0.5815], ["C", 0.3331, 0.9999, 0.5824], ["C", 0.1678, 0.1657, 0.5808], ["C", 0.3336, 0.5011, 0.5807], ["C", 0.4996, 0.835, 0.5813], ["C", 0.5001, 0.3323, 0.5817], ["C", 0.6651, 0.6682, 0.58], ["C", 0.8321, 0.0001, 0.5801], ["C", 0.6705, 0.1717, 0.5815], ["C", 0.8354, 0.5025, 0.5817], ["C", 0.0001, 0.8337, 0.5805], ["C", 0.0019, 0.3339, 0.5808], ["Si", 0.167, 0.6674, 0.5403], ["Si", 0.3328, 0.9997, 0.5407], ["Si", 0.1673, 0.1665, 0.54], ["Si", 0.3331, 0.5003, 0.5399], ["Si", 0.4996, 0.8333, 0.5401], ["Si", 0.4998, 0.3324, 0.5404], ["Si", 0.6663, 0.6671, 0.5396], ["Si", 0.8327, 0.9998, 0.5395], ["Si", 0.6675, 0.1681, 0.5403], ["Si", 0.8335, 0.5, 0.5404], ["Si", 0.0004, 0.8331, 0.5399], ["Si", 0.0002, 0.3333, 0.54], ["C", 0.1667, 0.5, 0.5264], ["C", 0.3333, 0.8333, 0.5264], ["C", 0.1667, 1.0, 0.5264], ["C", 0.3333, 0.3333, 0.5264], ["C", 0.5, 0.6667, 0.5264], ["C", 0.5, 0.1667, 0.5264], ["C", 0.6667, 0.5, 0.5264], ["C", 0.8333, 0.8333, 0.5264], ["C", 0.6667, 1.0, 0.5264], ["C", 0.8333, 0.3333, 0.5264], ["C", 0.0, 0.6667, 0.5264], ["C", 0.0, 0.1667, 0.5264], ["Si", 0.1667, 0.5, 0.4853], ["Si", 0.3333, 0.8333, 0.4853], ["Si", 0.1667, 1.0, 0.4853], ["Si", 0.3333, 0.3333, 0.4853], ["Si", 0.5, 0.6667, 0.4853], ["Si", 0.5, 0.1667, 0.4853], ["Si", 0.6667, 0.5, 0.4853], ["Si", 0.8333, 0.8333, 0.4853], ["Si", 0.6667, 1.0, 0.4853], ["Si", 0.8333, 0.3333, 0.4853], ["Si", 0.0, 0.6667, 0.4853], ["Si", 0.0, 0.1667, 0.4853], ["C", 0.1667, 0.6667, 0.4716], ["C", 0.3333, 0.0, 0.4716], ["C", 0.1667, 0.1667, 0.4716], ["C", 0.3333, 0.5, 0.4716], ["C", 0.5, 0.8333, 0.4716], ["C", 0.5, 0.3333, 0.4716], ["C", 0.6667, 0.6667, 0.4716], ["C", 0.8333, 0.0, 0.4716], ["C", 0.6667, 0.1667, 0.4716], ["C", 0.8333, 0.5, 0.4716], ["C", 0.0, 0.8333, 0.4716], ["C", 0.0, 0.3333, 0.4716], ["Si", 0.1667, 0.6667, 0.4307], ["Si", 0.3333, 0.0, 0.4307], ["Si", 0.1667, 0.1667, 0.4307], ["Si", 0.3333, 0.5, 0.4307], ["Si", 0.5, 0.8333, 0.4307], ["Si", 0.5, 0.3333, 0.4307], ["Si", 0.6667, 0.6667, 0.4307], ["Si", 0.8333, 0.0, 0.4307], ["Si", 0.6667, 0.1667, 0.4307], ["Si", 0.8333, 0.5, 0.4307], ["Si", 0.0, 0.8333, 0.4307], ["Si", 0.0, 0.3333, 0.4307], ["C", 1.0, 0.5, 0.4172], ["C", 0.1667, 0.8333, 0.4172], ["C", 0.0, 0.0, 0.4172], ["C", 0.1667, 0.3333, 0.4172], ["C", 0.3333, 0.6667, 0.4172], ["C", 0.3333, 0.1667, 0.4172], ["C", 0.5, 0.5, 0.4172], ["C", 0.6667, 0.8333, 0.4172], ["C", 0.5, 1.0, 0.4172], ["C", 0.6667, 0.3333, 0.4172], ["C", 0.8333, 0.6667, 0.4172], ["C", 0.8333, 0.1667, 0.4172], ["Si", 1.0, 0.5, 0.3761], ["Si", 0.1667, 0.8333, 0.3761], ["Si", 0.0, 0.0, 0.3761], ["Si", 0.1667, 0.3333, 0.3761], ["Si", 0.3333, 0.6667, 0.3761], ["Si", 0.3333, 0.1667, 0.3761], ["Si", 0.5, 0.5, 0.3761], ["Si", 0.6667, 0.8333, 0.3761], ["Si", 0.5, 1.0, 0.3761], ["Si", 0.6667, 0.3333, 0.3761], ["Si", 0.8333, 0.6667, 0.3761], ["Si", 0.8333, 0.1667, 0.3761], ["C", 0.1667, 0.6667, 0.3624], ["C", 0.3333, 0.0, 0.3624], ["C", 0.1667, 0.1667, 0.3624], ["C", 0.3333, 0.5, 0.3624], ["C", 0.5, 0.8333, 0.3624], ["C", 0.5, 0.3333, 0.3624], ["C", 0.6667, 0.6667, 0.3624], ["C", 0.8333, 0.0, 0.3624], ["C", 0.6667, 0.1667, 0.3624], ["C", 0.8333, 0.5, 0.3624], ["C", 0.0, 0.8333, 0.3624], ["C", 0.0, 0.3333, 0.3624], ["H", 0.1667, 0.6667, 0.3392], ["H", 0.3333, 0.0, 0.3392], ["H", 0.1667, 0.1667, 0.3392], ["H", 0.3333, 0.5, 0.3392], ["H", 0.5, 0.8333, 0.3392], ["H", 0.5, 0.3333, 0.3392], ["H", 0.6667, 0.6667, 0.3392], ["H", 0.8333, 0.0, 0.3392], ["H", 0.6667, 0.1667, 0.3392], ["H", 0.8333, 0.5, 0.3392], ["H", 0.0, 0.8333, 0.3392], ["H", 0.0, 0.3333, 0.3392], ["Si", 0.0018, 0.4969, 0.9985], ["Si", 0.1621, 0.827, 0.9982], ["Si", 0.0019, 0.002, 0.0004], ["Si", 0.1658, 0.3325, 0.0002], ["Si", 0.3362, 0.6664, 0.0007], ["Si", 0.3328, 0.1607, 0.0003], ["Si", 0.496, 0.4942, 0.0015], ["Si", 0.6652, 0.831, 0.001], ["Si", 0.5004, 0.0035, 0.0001], ["Si", 0.6666, 0.3329, 0.9993], ["Si", 0.8301, 0.6681, 0.0013], ["Si", 0.8273, 0.1611, 0.9999], ["C", 0.1666, 0.664, 0.0127], ["C", 0.3296, 0.9941, 0.0131], ["C", 0.1683, 0.1669, 0.0135], ["C", 0.3317, 0.4985, 0.0142], ["C", 0.5012, 0.8355, 0.0136], ["C", 0.499, 0.3292, 0.0138], ["C", 0.6621, 0.6635, 0.0144], ["C", 0.8327, 0.9972, 0.0137], ["C", 0.6656, 0.1676, 0.014], ["C", 0.835, 0.5008, 0.0124], ["C", 1.0, 0.8335, 0.0134], ["C", 0.9974, 0.3297, 0.0129], ["Si", 0.1664, 0.6662, 0.0541], ["Si", 0.3323, 0.9985, 0.0543], ["Si", 0.167, 0.1667, 0.0546], ["Si", 0.3326, 0.4995, 0.0549], ["Si", 0.5003, 0.8341, 0.0547], ["Si", 0.4998, 0.3321, 0.0546], ["Si", 0.6656, 0.6661, 0.0551], ["Si", 0.8332, 0.9994, 0.0546], ["Si", 0.6664, 0.1671, 0.0546], ["Si", 0.8339, 0.4999, 0.0541], ["Si", 0.0005, 0.8335, 0.0544], ["Si", 0.9994, 0.3328, 0.0542], ["C", 0.1667, 0.5, 0.0682], ["C", 0.3333, 0.8333, 0.0682], ["C", 0.1667, 1.0, 0.0682], ["C", 0.3333, 0.3333, 0.0682], ["C", 0.5, 0.6667, 0.0682], ["C", 0.5, 0.1667, 0.0682], ["C", 0.6667, 0.5, 0.0682], ["C", 0.8333, 0.8333, 0.0682], ["C", 0.6667, 1.0, 0.0682], ["C", 0.8333, 0.3333, 0.0682], ["C", 0.0, 0.6667, 0.0682], ["C", 0.0, 0.1667, 0.0682], ["Si", 0.1667, 0.5, 0.1093], ["Si", 0.3333, 0.8333, 0.1093], ["Si", 0.1667, 1.0, 0.1093], ["Si", 0.3333, 0.3333, 0.1093], ["Si", 0.5, 0.6667, 0.1093], ["Si", 0.5, 0.1667, 0.1093], ["Si", 0.6667, 0.5, 0.1093], ["Si", 0.8333, 0.8333, 0.1093], ["Si", 0.6667, 1.0, 0.1093], ["Si", 0.8333, 0.3333, 0.1093], ["Si", 0.0, 0.6667, 0.1093], ["Si", 0.0, 0.1667, 0.1093], ["C", 0.1667, 0.6667, 0.1229], ["C", 0.3333, 0.0, 0.1229], ["C", 0.1667, 0.1667, 0.1229], ["C", 0.3333, 0.5, 0.1229], ["C", 0.5, 0.8333, 0.1229], ["C", 0.5, 0.3333, 0.1229], ["C", 0.6667, 0.6667, 0.1229], ["C", 0.8333, 0.0, 0.1229], ["C", 0.6667, 0.1667, 0.1229], ["C", 0.8333, 0.5, 0.1229], ["C", 0.0, 0.8333, 0.1229], ["C", 0.0, 0.3333, 0.1229], ["Si", 0.1667, 0.6667, 0.1639], ["Si", 0.3333, 0.0, 0.1639], ["Si", 0.1667, 0.1667, 0.1639], ["Si", 0.3333, 0.5, 0.1639], ["Si", 0.5, 0.8333, 0.1639], ["Si", 0.5, 0.3333, 0.1639], ["Si", 0.6667, 0.6667, 0.1639], ["Si", 0.8333, 0.0, 0.1639], ["Si", 0.6667, 0.1667, 0.1639], ["Si", 0.8333, 0.5, 0.1639], ["Si", 0.0, 0.8333, 0.1639], ["Si", 0.0, 0.3333, 0.1639], ["C", 1.0, 0.5, 0.1774], ["C", 0.1667, 0.8333, 0.1774], ["C", 0.0, 0.0, 0.1774], ["C", 0.1667, 0.3333, 0.1774], ["C", 0.3333, 0.6667, 0.1774], ["C", 0.3333, 0.1667, 0.1774], ["C", 0.5, 0.5, 0.1774], ["C", 0.6667, 0.8333, 0.1774], ["C", 0.5, 1.0, 0.1774], ["C", 0.6667, 0.3333, 0.1774], ["C", 0.8333, 0.6667, 0.1774], ["C", 0.8333, 0.1667, 0.1774], ["Si", 1.0, 0.5, 0.2185], ["Si", 0.1667, 0.8333, 0.2185], ["Si", 0.0, 0.0, 0.2185], ["Si", 0.1667, 0.3333, 0.2185], ["Si", 0.3333, 0.6667, 0.2185], ["Si", 0.3333, 0.1667, 0.2185], ["Si", 0.5, 0.5, 0.2185], ["Si", 0.6667, 0.8333, 0.2185], ["Si", 0.5, 1.0, 0.2185], ["Si", 0.6667, 0.3333, 0.2185], ["Si", 0.8333, 0.6667, 0.2185], ["Si", 0.8333, 0.1667, 0.2185], ["C", 0.1667, 0.6667, 0.2322], ["C", 0.3333, 0.0, 0.2322], ["C", 0.1667, 0.1667, 0.2322], ["C", 0.3333, 0.5, 0.2322], ["C", 0.5, 0.8333, 0.2322], ["C", 0.5, 0.3333, 0.2322], ["C", 0.6667, 0.6667, 0.2322], ["C", 0.8333, 0.0, 0.2322], ["C", 0.6667, 0.1667, 0.2322], ["C", 0.8333, 0.5, 0.2322], ["C", 0.0, 0.8333, 0.2322], ["C", 0.0, 0.3333, 0.2322], ["H", 0.1667, 0.6667, 0.2554], ["H", 0.3333, 0.0, 0.2554], ["H", 0.1667, 0.1667, 0.2554], ["H", 0.3333, 0.5, 0.2554], ["H", 0.5, 0.8333, 0.2554], ["H", 0.5, 0.3333, 0.2554], ["H", 0.6667, 0.6667, 0.2554], ["H", 0.8333, 0.0, 0.2554], ["H", 0.6667, 0.1667, 0.2554], ["H", 0.8333, 0.5, 0.2554], ["H", 0.0, 0.8333, 0.2554], ["H", 0.0, 0.3333, 0.2554], ["O", 0.0495, 0.9714, 0.7473], ["La", 0.9707, 0.4407, 0.8635], ["La", 0.1375, 0.0182, 0.7973], ["O", 0.6696, 0.3387, 0.9637], ["La", 0.497, 0.1316, 0.7346], ["O", 0.6646, 0.8384, 0.63], ["O", 0.3638, 0.8623, 0.7556], ["O", 0.6837, 0.0815, 0.8073], ["O", 0.3563, 0.2347, 0.7501], ["Zn", 0.3715, 0.9145, 0.7973], ["O", 0.4507, 0.5758, 0.6845], ["O", 0.0088, 0.4941, 0.9624], ["O", 0.6739, 0.3486, 0.6324], ["O", 0.6783, 0.3756, 0.7725], ["Zn", 0.4022, 0.1407, 0.8473], ["La", 0.4202, 0.8477, 0.8675], ["O", 0.1508, 0.6913, 0.8775], ["La", 0.9095, 0.5941, 0.66], ["O", 0.6506, 0.6123, 0.8106], ["O", 0.7389, 0.3865, 0.8349], ["O", 0.9869, 0.9941, 0.6279], ["La", 0.868, 0.3942, 0.7333], ["O", 0.3258, 0.2343, 0.9097], ["La", 0.1459, 0.8122, 0.729], ["Zn", 0.1082, 0.8032, 0.85], ["O", 0.0158, 0.5027, 0.63], ["O", 0.6615, 0.8243, 0.9643], ["O", 0.4169, 0.1121, 0.8045], ["O", 0.6563, 0.8849, 0.8552], ["La", 0.9744, 0.247, 0.9301], ["O", 0.9254, 0.3864, 0.6854], ["Zn", 0.7134, 0.0984, 0.85], ["O", 0.1521, 0.8302, 0.6324], ["O", 0.0087, 0.011, 0.9644], ["O", 0.8917, 0.0234, 0.6909], ["Zn", 0.3223, 0.3132, 0.9472], ["La", 0.1491, 0.2206, 0.7339], ["O", 0.402, 0.7706, 0.8169], ["O", 0.1443, 0.7984, 0.8075], ["O", 0.8964, 0.6921, 0.8512], ["O", 0.6207, 0.446, 0.9083], ["La", 0.4628, 0.7198, 0.7229], ["La", 0.636, 0.8196, 0.7982], ["O", 0.8026, 0.7648, 0.9096], ["La", 0.7048, 0.1931, 0.664], ["O", 0.3397, 0.9407, 0.9116], ["La", 0.4496, 0.3962, 0.7889], ["La", 0.6499, 0.5074, 0.859], ["O", 0.9002, 0.9609, 0.8103], ["O", 0.2246, 0.2663, 0.6874], ["O", 0.0145, 0.4576, 0.8134], ["Zn", 0.8451, 0.8619, 0.9462], ["La", 0.4628, 0.3558, 0.6675], ["O", 0.5048, 0.5036, 0.6286], ["La", 0.9383, 0.212, 0.7982], ["La", 0.5633, 0.621, 0.9266], ["O", 0.1696, 0.3347, 0.9643], ["La", 0.2103, 0.6665, 0.9278], ["O", 0.7065, 0.8415, 0.7407], ["La", 0.2067, 0.594, 0.7836], ["La", 0.1595, 0.4502, 0.6658], ["O", 0.829, 0.3365, 0.9066], ["La", 0.5375, 0.1833, 0.9223], ["Zn", 0.7433, 0.0196, 0.7182], ["O", 0.4208, 0.3349, 0.8438], ["O", 0.8218, 0.676, 0.6288], ["Zn", 0.5168, 0.8656, 0.9469], ["O", 0.9292, 0.2017, 0.8522], ["O", 0.1483, 0.8125, 0.9624], ["O", 0.8427, 0.1604, 0.6299], ["O", 0.3556, 0.6751, 0.9651], ["O", 0.8166, 0.6789, 0.966], ["La", 0.1258, 0.0274, 0.6661], ["O", 0.9629, 0.7793, 0.6953], ["O", 0.1779, 0.0183, 0.8537], ["Zn", 0.516, 0.6695, 0.6478], ["O", 0.6208, 0.3078, 0.6985], ["O", 0.181, 0.2543, 0.8001], ["O", 0.3364, 0.6661, 0.6311], ["O", 0.1535, 0.4295, 0.8963], ["Zn", 0.8292, 0.9879, 0.65], ["La", 0.3526, 0.8632, 0.6624], ["O", 0.8134, 0.1461, 0.965], ["O", 0.3324, 0.1522, 0.9645], ["O", 0.5634, 0.9613, 0.6951], ["O", 0.4856, 0.4814, 0.9659], ["O", 0.06, 0.3636, 0.754], ["O", 0.019, 0.0829, 0.9009], ["O", 0.3298, 0.1648, 0.6324], ["O", 0.3022, 0.0081, 0.6964], ["O", 0.7363, 0.155, 0.7437], ["O", 0.5194, 0.0189, 0.6301], ["La", 0.8361, 0.5266, 0.9339], ["O", 0.4166, 0.5859, 0.7673], ["Zn", 0.6377, 0.2348, 0.8035], ["La", 0.1986, 0.2627, 0.8695], ["La", 0.8807, 0.9155, 0.8642], ["O", 0.4581, 0.7537, 0.9108], ["O", 0.2288, 0.6795, 0.6982], ["O", 0.5047, 0.0143, 0.9644], ["Zn", 0.877, 0.8643, 0.7204], ["La", 0.8692, 0.5901, 0.8003], ["La", 0.1635, 0.9912, 0.9261], ["O", 0.0071, 0.6126, 0.7584], ["O", 0.1748, 0.329, 0.6292], ["O", 0.5443, 0.104, 0.8675]]}, "definitions": "The barrier for holes is the channel's valence edge less the insulator's, and that for electrons is the insulator's conduction edge less the channel's. By our own rule, the glass's valence edge passes over one filled level for every 20 anions, which in oxides usually puts it 0.2 to 0.7 eV under the highest, and with nitrogen can put it further. Its conduction edge passes over up to as many empty levels that are spread over fewer than ten atoms.", "run_times": ["r²SCAN and HSE06 on the channel's crystal (8 atoms): 8 s on 16 vCPUs (Intel Xeon).", "melt, quench and vibrations of the glass with PET-MAD, 6 runs (101 atoms): 1,737 to 2,288 s each on 4 vCPUs (AMD EPYC).", "r²SCAN relaxation of the glass in the DFT code, 6 runs (101 atoms): 233 to 1,755 s each on 16 vCPUs (AMD EPYC, Intel Xeon).", "levels of the glass in the DFT code, once with HSE06 and twice with dielectric-dependent PBE0, 6 runs (101 atoms): 475 to 883 s each on 16 vCPUs (AMD EPYC, Intel Xeon).", "melt and quench of the insulator on the channel with PET-MAD, 10 runs (274 atoms): 927 to 1,659 s each on 16 vCPUs (AMD EPYC, Intel Xeon).", "r²SCAN relaxation of the stack in the DFT code, 10 runs (370 atoms): 252 to 1,407 s each on 16 vCPUs (AMD EPYC, Intel Xeon)."]}